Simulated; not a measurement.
{"formula": "Tl4SmDy3S8", "space_group": "R-3m", "property": "relaxed structure and formation energy", "method": {"name": "r²SCAN+rVV10", "program": "our DFT code"}, "notes": ["A learned potential took the relaxation's first steps, and DFT finished it. No distortion of lower symmetry was looked for, except any that an order of spins or orbitals brings, so the crystal may be unstable against one.", "The values with spin–orbit coupling rest on a further run, with no atom moved. All the others leave it out. In our tests on six compounds, our DFT code and VASP differed by 0.01 eV per atom on average in the coupling's effect on the formation energy.", "The hull is built from a list of measured and predicted phases of these elements, in the same method. Most of those were relaxed by a learned potential and then loosely by DFT, which in a few left the potential's cell as it was.", "A label such as Tl1 counts that element's sites, in the structure's order.", "Our list of phases has no other structure of this formula, so none was compared.", "Sm and Dy are calculated as trivalent, with their 4f electrons held in the core, so those moments and levels are left out. Their PAW files are pslibrary's, regenerated with an added f projector that was set by agreement with VASP.", "Holding 4f in the core leaves false steps in formation energy from one lanthanide to the next. The energy above the hull mostly cancels these steps. A frozen 4f shell overstates the lanthanides' contraction. In our r²SCAN tests against measured cells, insulators' volumes were typically 2% too large with Pr or Nd and 1 to 2% too small with Dy to Tm, against 0.5% too large with Y, La or Lu. Sm's empty 4f level may really lie below the conduction band, and narrow the gap.", "The gap in r²SCAN+rVV10 is typically 20 to 30% too narrow, by our tests.", "With spin–orbit coupling a gap in r²SCAN+rVV10 is usually too narrow, so it needn't be nearer the real one than the gap without.", "Its values with spin–orbit coupling are our DFT code's without it, plus the changes that VASP finds in r²SCAN, since our DFT code can't add it with our PAW files that hold 4f electrons in the core."], "caution": "Some of these results are doubtful; see the notes after them.", "values": {"formation_energy_eV_per_atom": -1.729, "energy_above_hull_meV_per_atom": 2, "band_gap_eV": 1.7, "density_g_per_cm3": 6.85, "volume_Å3_per_atom": 25.93, "magnetic_order_without_4f_moments": "none", "formation_energy_with_spin_orbit_eV_per_atom": -1.693, "band_gap_with_spin_orbit_eV": 1.58, "dimensions_of_bonding": 3, "is_polar": false, "nearest_neighbours_Å": {"Dy–S": 2.74, "Sm–S": 2.79, "Tl–S": 3.18}, "neighbours": {"Tl1": "6 S at 3.18 Å [TlS₆ octahedron, angles 77 to 103°]", "Tl2": "6 S at 3.22 Å [TlS₆ octahedron, angles 77 to 103°]", "Sm": "6 S at 2.79 Å [SmS₆ octahedron, angles 86 to 94°]", "Dy": "6 S (4 at 2.74 and 2 at 2.75 Å) [DyS₆ octahedron, angles 86 to 94°]", "S1": "3 Dy at 2.75 Å and 3 Tl at 3.22 Å", "S2": "2 Dy at 2.74 Å, 1 Sm at 2.79 Å and 3 Tl (1 at 3.18 and 2 at 3.22 Å)"}, "lowest_mixture_of_other_formulas": [{"formula": "TlDyS2", "space_group": "R-3m", "share_of_atoms": 0.75, "formation_energy_eV_per_atom": -1.739, "structure_is_from": "the Materials Project"}, {"formula": "TlSmS2", "space_group": "R-3m", "share_of_atoms": 0.25, "formation_energy_eV_per_atom": -1.707, "structure_is_from": "the Materials Project"}], "energy_above_that_mixture_meV_per_atom": 2}, "structure": {"cell": {"a": 8.017, "c": 22.363}, "sites": [["Tl", "3a", 0, 0, 0], ["Tl", "9e", 0.5, 0, 0], ["Sm", "3b", 0, 0, 0.5], ["Dy", "9d", 0.5, 0, 0.5], ["S", "6c", 0, 0, 0.2331], ["S", "18h", 0.1641, 0.8359, 0.0995]], "relaxed_in": "r²SCAN+rVV10", "before_relaxation": {"source": "a calculated one from the Alexandria database", "space_group": "R-3m", "cell": {"a": 8.11, "c": 22.549}, "sites": [["Tl", "3a", 0, 0, 0], ["Tl", "9e", 0.5, 0, 0], ["Sm", "3b", 0, 0, 0.5], ["Dy", "9d", 0.5, 0, 0.5], ["S", "6c", 0, 0, 0.2324], ["S", "18h", 0.1642, 0.8358, 0.1002]]}}, "notes_on_the_results": {"notes": ["Through its 6 S, Tl1 shares edges with 6 Tl and 6 Dy, and corners with 6 Sm. Through its 6 S, Tl2 shares edges with 6 Tl, 2 Sm and 4 Dy, and corners with 6 Dy. Through its 6 S, Sm shares edges with 6 Tl and 6 Dy, and corners with 6 Tl. Through its 6 S, Dy shares edges with 6 Tl, 2 Sm and 4 Dy, and corners with 6 Tl.", "The formation energy is relative to hcp Tl, rhombohedral Sm, hcp Dy (taken without spin, though weak 5d moments would lower that metal by about 20 meV per atom in r²SCAN with 4f frozen) and orthorhombic S₈.", "No moments survive from a start with parallel spins.", "Whether the band gap is direct is left open, since the calculated cell is nearly 4 copies of a smaller one, whose bands it folds together.", "In VASP's r²SCAN, the gap with spin–orbit coupling is 1.63 eV, against 1.75 eV without it. Its band edges weren't searched for again with spin–orbit coupling, so its gap with that may be too wide."], "on_the_method": {"known_error": "On compounds with a large volume per atom in our tests, it missed measured formation enthalpies by 0.06 eV per atom and volumes by 1.7% on average. Its competing phases and elements may have used any of our builds. Put on one zero, their energies agreed within 0.13 meV per atom in nine of ten, but about one magnetic run in fifty ended in another state."}}, "run_times": {"relaxation_and_ground_state": ["The learned potential PET-OMat, first guess at the structure, which DFT may not use (16 atoms): 8 s on 4 vCPUs (Intel Xeon).", "Our DFT code, r²SCAN+rVV10 single point (16 atoms, 25 k-points, spin-polarised): 25 s on 4 vCPUs (Intel Xeon).", "Our DFT code, r²SCAN+rVV10 relaxation, 2 runs (16 atoms): 8 s (25 k-points, 5 steps) and 10 s (100 k-points, 2 steps) on 16 vCPUs (Intel Xeon).", "Our DFT code, r²SCAN+rVV10 single point with band energies (16 atoms, 25 k-points, bands at 35 k-points): 9 s on 16 vCPUs (Intel Xeon).", "Our DFT code, r²SCAN+rVV10 single point with band energies (16 atoms, 25 k-points, bands at 14 k-points): 15 s on 4 vCPUs (Intel Xeon)."]}}